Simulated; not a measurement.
{"material": "amorphous CaO on 4H-SiC", "family": "amorphous insulators on GaN and silicon carbide", "design": {"channel": "4H-SiC", "host": "Ca", "guest": null, "share": 0.2, "nitrogen": 0}, "what": "one cell of amorphous CaO", "formula": "Ca56O56", "method": "Quenched from the melt with the learned potential PET-MAD, which also gave the vibrations, and relaxed with its cell in r²SCAN (our DFT code). The gap with vibrations is from one snapshot, so its difference from the gap at rest is noisy. A gap is at Γ. It passes over one filled level for every 20 anions, and up to as many empty ones that are spread over fewer than ten atoms. Our DFT code is version 0.2.0, and VASP is version 6.6.1, in our patched build r10. PET-MAD gives forces in two ways, as the gradient of its energy and by a quicker direct prediction, which needn't agree with it. This cell was quenched with the gradient, and the glasses in the method's own check against measurements with the direct forces. The optical permittivity is from r²SCAN in VASP.", "check_against_measurements": {"summary": "Barriers for holes were compared with 18 photoemission values from three groups, mostly of simple oxides on GaN. A change of insulator within one group's values was 0.63 eV off, against 1.03 eV for predicting no change, but among the metal oxides alone it was hardly better than predicting no change. Barriers for electrons failed the same check (1.6 eV off, no better than no change), and oxynitrides, the interface's own dipole and the other properties are unchecked.", "properties": {"barrier for holes": {"bar": "missed, with an error in a change of 0.63 eV, where 0.5 was allowed and predicting no change gives 1.03", "least_change_taken_as_resolved": "0.65 eV"}}, "failed": {"barrier for electrons": "an error in a change of 1.63 eV, against a bar of 0.50 and 1.60 for predicting no change"}}, "known_limit": "Against 12 measured cases on GaN and SiC, ten of this method's conduction edges were within about 0.8 eV, as often high as low. MgO's was about 3 eV too low, and that of an oxide of Al and Ti 1.5 eV too high. So a change in the barrier for electrons between insulators was no better than predicting none.", "caveats": ["By our own rule, a cell is partly crystallised if its cations' strongest Bragg peak is over half a perfect crystal's. Glassy ones have 0.15 to 0.4 of it, and some lie between.", "The hybrid's gaps of these glasses can miss those of real films by about 2 eV either way. Silica's is 9.9 eV against a measured 8.9 (Afanas'ev and Stesmans, 2000), and MgO's barriers on GaN are 2.3 eV for holes and 0.1 for electrons, against a measured 1.2 and 2.8 (Supardan and colleagues, 2019)."], "quench_ps": 13.8, "partly_crystallised": false, "density_g_cm3": 2.957, "optical_permittivity_zz": 3.388, "gap_ev": {"r2scan": 3.155, "hse06": 4.108, "dielectric_dependent_pbe0": 5.221, "dielectric_dependent_pbe0_with_vibrations": 4.831}, "cations": {"Ca": {"anions_around": 5.143, "median_bond_angstrom": 2.343}}, "largest_force_left_ev_angstrom": 0.024, "structure_from_learned_potential": {"lattice_angstrom": [[12.123, 0.0, 0.0], [0.0, 12.123, 0.0], [0.0, 0.0, 12.123]], "sites_fractional": [["O", 0.4561, 0.7994, 0.3957], ["O", 0.2922, 0.5032, 0.4695], ["O", 0.96, 0.1823, 0.835], ["Ca", 0.4427, 0.8485, 0.6652], ["O", 0.9785, 0.215, 0.0902], ["Ca", 0.6213, 0.7498, 0.0929], ["Ca", 0.2479, 0.1398, 0.4828], ["Ca", 0.0644, 0.3043, 0.727], ["Ca", 0.1246, 0.3442, 0.0964], ["Ca", 0.1221, 0.5853, 0.2462], ["Ca", 0.1788, 0.3594, 0.3897], ["O", 0.4822, 0.633, 0.1998], ["O", 0.266, 0.7502, 0.5723], ["O", 0.6138, 0.0688, 0.3913], ["O", 0.0092, 0.7301, 0.5018], ["Ca", 0.8763, 0.0848, 0.9737], ["Ca", 0.342, 0.1122, 0.7531], ["Ca", 0.4065, 0.774, 0.9455], ["O", 0.0373, 0.86, 0.7534], ["Ca", 0.9737, 0.7095, 0.6753], ["O", 0.0927, 0.5686, 0.7119], ["Ca", 0.2671, 0.6574, 0.744], ["Ca", 0.8417, 0.8838, 0.1841], ["Ca", 0.732, 0.6329, 0.8902], ["O", 0.544, 0.5223, 0.4463], ["O", 0.3114, 0.8331, 0.7989], ["O", 0.6402, 0.2267, 0.6253], ["Ca", 0.6718, 0.6487, 0.6176], ["Ca", 0.9885, 0.0349, 0.7272], ["Ca", 0.1093, 0.8165, 0.1205], ["O", 0.7132, 0.2116, 0.9069], ["O", 0.7263, 0.746, 0.4761], ["Ca", 0.598, 0.9968, 0.1966], ["O", 0.9549, 0.0077, 0.2836], ["O", 0.3801, 0.2625, 0.419], ["O", 0.3578, 0.013, 0.5907], ["Ca", 0.8578, 0.3365, 0.9792], ["O", 0.782, 0.5664, 0.2571], ["Ca", 0.4501, 0.5146, 0.0555], ["O", 0.0164, 0.4871, 0.1251], ["O", 0.0277, 0.9698, 0.0169], ["Ca", 0.8743, 0.6429, 0.4105], ["O", 0.4738, 0.6637, 0.6756], ["O", 0.7596, 0.3277, 0.1394], ["Ca", 0.904, 0.4116, 0.254], ["Ca", 0.621, 0.8863, 0.4314], ["Ca", 0.5345, 0.2234, 0.3255], ["Ca", 0.671, 0.4079, 0.5455], ["Ca", 0.8399, 0.1686, 0.2143], ["O", 0.4798, 0.102, 0.8733], ["O", 0.5547, 0.6441, 0.9542], ["O", 0.1124, 0.2637, 0.5447], ["Ca", 0.7558, 0.1684, 0.4718], ["O", 0.6769, 0.3126, 0.3898], ["Ca", 0.1896, 0.9084, 0.6511], ["Ca", 0.6267, 0.6681, 0.335], ["O", 0.1738, 0.1847, 0.3116], ["O", 0.2838, 0.8634, 0.0571], ["Ca", 0.329, 0.2436, 0.209], ["Ca", 0.111, 0.1579, 0.9349], ["O", 0.876, 0.5135, 0.9137], ["Ca", 0.3791, 0.7865, 0.215], ["Ca", 0.0678, 0.5444, 0.9111], ["Ca", 0.5606, 0.2689, 0.7985], ["Ca", 0.2897, 0.8706, 0.4343], ["Ca", 0.0092, 0.115, 0.4387], ["Ca", 0.4034, 0.4867, 0.3078], ["O", 0.2461, 0.4292, 0.2185], ["O", 0.8689, 0.0617, 0.5845], ["O", 0.0382, 0.4937, 0.3839], ["O", 0.1407, 0.9798, 0.4815], ["Ca", 0.1608, 0.8857, 0.8994], ["O", 0.8935, 0.3295, 0.6704], ["Ca", 0.8954, 0.6281, 0.1037], ["O", 0.6702, 0.8349, 0.2511], ["Ca", 0.0394, 0.8533, 0.3751], ["O", 0.9724, 0.7437, 0.2312], ["O", 0.4937, 0.3801, 0.9343], ["Ca", 0.5039, 0.5393, 0.8111], ["O", 0.7493, 0.0396, 0.1039], ["O", 0.2389, 0.1693, 0.0669], ["O", 0.1725, 0.0576, 0.7897], ["Ca", 0.3147, 0.3747, 0.8737], ["Ca", 0.4011, 0.3793, 0.5543], ["O", 0.8103, 0.9827, 0.8266], ["O", 0.1338, 0.3531, 0.905], ["Ca", 0.9457, 0.3784, 0.5048], ["O", 0.6601, 0.4896, 0.7298], ["Ca", 0.5306, 0.0893, 0.5645], ["Ca", 0.3839, 0.0401, 0.0298], ["O", 0.056, 0.7202, 0.9732], ["O", 0.8001, 0.7229, 0.7431], ["O", 0.2091, 0.7718, 0.2901], ["O", 0.3266, 0.562, 0.8926], ["Ca", 0.7981, 0.1861, 0.7344], ["Ca", 0.8453, 0.4891, 0.7269], ["Ca", 0.14, 0.603, 0.5204], ["Ca", 0.6589, 0.4311, 0.2559], ["O", 0.4819, 0.1358, 0.1595], ["Ca", 0.6412, 0.0179, 0.9249], ["O", 0.9041, 0.2541, 0.3712], ["Ca", 0.0926, 0.0868, 0.1774], ["O", 0.7902, 0.7575, 0.0222], ["O", 0.8213, 0.5224, 0.544], ["Ca", 0.9111, 0.8302, 0.9014], ["Ca", 0.7748, 0.9026, 0.6579], ["Ca", 0.5887, 0.2655, 0.0547], ["O", 0.4949, 0.3725, 0.193], ["O", 0.3788, 0.2953, 0.717], ["Ca", 0.4123, 0.6475, 0.5034], ["O", 0.5233, 0.9, 0.0417], ["O", 0.6009, 0.9302, 0.6189]]}, "structure_after_r2scan": {"lattice_angstrom": [[12.155, -0.297, 0.085], [-0.297, 11.973, 0.216], [0.085, 0.216, 12.128]], "sites_fractional": [["O", 0.4545, 0.8132, 0.39], ["O", 0.2849, 0.5075, 0.4659], ["O", 0.9741, 0.1699, 0.819], ["Ca", 0.441, 0.8382, 0.6642], ["O", 0.9756, 0.2143, 0.0855], ["Ca", 0.6187, 0.7524, 0.091], ["Ca", 0.2488, 0.1431, 0.4886], ["Ca", 0.0671, 0.3275, 0.7287], ["Ca", 0.1226, 0.347, 0.0927], ["Ca", 0.1289, 0.585, 0.2437], ["Ca", 0.1746, 0.3595, 0.3899], ["O", 0.4786, 0.6336, 0.201], ["O", 0.2706, 0.7518, 0.5709], ["O", 0.619, 0.0669, 0.3892], ["O", 0.0072, 0.7279, 0.5041], ["Ca", 0.8772, 0.0872, 0.9668], ["Ca", 0.3575, 0.119, 0.7527], ["Ca", 0.3967, 0.7627, 0.9498], ["O", 0.0331, 0.8705, 0.7495], ["Ca", 0.9744, 0.7112, 0.679], ["O", 0.0929, 0.5662, 0.7112], ["Ca", 0.272, 0.6419, 0.7414], ["Ca", 0.8415, 0.8831, 0.1831], ["Ca", 0.7334, 0.6366, 0.8955], ["O", 0.5352, 0.5199, 0.4521], ["O", 0.3092, 0.8186, 0.7994], ["O", 0.6457, 0.2184, 0.6279], ["Ca", 0.6655, 0.6437, 0.6154], ["Ca", 0.0226, 0.0543, 0.6913], ["Ca", 0.1073, 0.8232, 0.1221], ["O", 0.7221, 0.2186, 0.9059], ["O", 0.7238, 0.7346, 0.4677], ["Ca", 0.5947, 0.9933, 0.2019], ["O", 0.9537, 0.0074, 0.2832], ["O", 0.375, 0.2777, 0.4163], ["O", 0.364, 0.0147, 0.5918], ["Ca", 0.8572, 0.3402, 0.9821], ["O", 0.7834, 0.5657, 0.2545], ["Ca", 0.4472, 0.5113, 0.06], ["O", 0.0189, 0.491, 0.122], ["O", 0.0282, 0.9732, 0.0176], ["Ca", 0.8739, 0.6414, 0.4085], ["O", 0.4653, 0.6519, 0.6697], ["O", 0.7589, 0.3245, 0.1395], ["Ca", 0.9036, 0.4133, 0.2557], ["Ca", 0.6294, 0.881, 0.4298], ["Ca", 0.529, 0.219, 0.3298], ["Ca", 0.6618, 0.4031, 0.5412], ["Ca", 0.8365, 0.1654, 0.2121], ["O", 0.4835, 0.1106, 0.884], ["O", 0.5547, 0.6471, 0.9517], ["O", 0.1103, 0.2555, 0.5506], ["Ca", 0.7575, 0.1693, 0.4702], ["O", 0.6751, 0.3126, 0.3878], ["Ca", 0.1995, 0.9028, 0.6556], ["Ca", 0.6311, 0.6598, 0.3299], ["O", 0.1707, 0.1807, 0.3133], ["O", 0.2792, 0.8639, 0.0526], ["Ca", 0.3271, 0.2459, 0.2087], ["Ca", 0.1144, 0.153, 0.9277], ["O", 0.8729, 0.5181, 0.9121], ["Ca", 0.3824, 0.7912, 0.2132], ["Ca", 0.0642, 0.5478, 0.9148], ["Ca", 0.5752, 0.285, 0.7965], ["Ca", 0.2923, 0.8804, 0.4331], ["Ca", 0.0102, 0.1154, 0.4302], ["Ca", 0.4044, 0.4769, 0.3119], ["O", 0.2468, 0.431, 0.2156], ["O", 0.8703, 0.0644, 0.5823], ["O", 0.0377, 0.4936, 0.3836], ["O", 0.1383, 0.9825, 0.4941], ["Ca", 0.1625, 0.8833, 0.8964], ["O", 0.8961, 0.3351, 0.6789], ["Ca", 0.8994, 0.6329, 0.1035], ["O", 0.6718, 0.8323, 0.2495], ["Ca", 0.0423, 0.8552, 0.3765], ["O", 0.9715, 0.7463, 0.2352], ["O", 0.4965, 0.3801, 0.9408], ["Ca", 0.4997, 0.5355, 0.8148], ["O", 0.7467, 0.0395, 0.1024], ["O", 0.2414, 0.1848, 0.059], ["O", 0.1917, 0.0544, 0.7931], ["Ca", 0.3157, 0.3599, 0.891], ["Ca", 0.3964, 0.3927, 0.5572], ["O", 0.793, 0.9807, 0.8352], ["O", 0.129, 0.3591, 0.9051], ["Ca", 0.9391, 0.377, 0.5076], ["O", 0.6459, 0.4726, 0.7265], ["Ca", 0.542, 0.0762, 0.5658], ["Ca", 0.3804, 0.0391, 0.0331], ["O", 0.0513, 0.7252, 0.9761], ["O", 0.7973, 0.7158, 0.7375], ["O", 0.2092, 0.7815, 0.2932], ["O", 0.327, 0.5573, 0.9031], ["Ca", 0.8054, 0.177, 0.7346], ["Ca", 0.8312, 0.4873, 0.7274], ["Ca", 0.138, 0.6072, 0.5184], ["Ca", 0.6611, 0.4263, 0.2466], ["O", 0.474, 0.1287, 0.1692], ["Ca", 0.6381, 0.0209, 0.9323], ["O", 0.9052, 0.2543, 0.3686], ["Ca", 0.0871, 0.0911, 0.1719], ["O", 0.7918, 0.7591, 0.0242], ["O", 0.8152, 0.5143, 0.5414], ["Ca", 0.9137, 0.8429, 0.9024], ["Ca", 0.7786, 0.9043, 0.6695], ["Ca", 0.5843, 0.2611, 0.0536], ["O", 0.4944, 0.3685, 0.193], ["O", 0.3822, 0.3094, 0.7254], ["Ca", 0.4097, 0.6529, 0.4937], ["O", 0.5138, 0.8967, 0.0536], ["O", 0.6052, 0.915, 0.6173]]}, "run_times": ["r²SCAN and HSE06 on the channel's crystal in our DFT code (8 atoms): 8 s on 16 vCPUs (Intel Xeon).", "melt and quench of the insulator on the channel with PET-MAD, 10 runs (284 atoms): 600 to 3,701 s each on 16 vCPUs (AMD EPYC, Intel Xeon).", "r²SCAN relaxation of the stack in our DFT code, 10 runs (380 atoms): 339 to 918 s each on 16 vCPUs (AMD EPYC, Intel Xeon).", "melt, quench and vibrations of the glass with PET-MAD, on its energy's gradient, 6 runs (112 atoms): 2,857 to 2,943 s each on 4 vCPUs (AMD EPYC).", "r²SCAN relaxation of the glass in our DFT code, 6 runs (112 atoms): 102 to 581 s each on 16 vCPUs (AMD EPYC, Intel Xeon).", "levels of the glass in our DFT code, once with HSE06 and twice with dielectric-dependent PBE0, 6 runs (112 atoms): 280 to 497 s each on 16 vCPUs (AMD EPYC)."]}